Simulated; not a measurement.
{"formula": "BaRh3Cu2", "space_group": "P6/mmm", "property": "plasma frequency and Fermi velocity", "method": {"name": "r²SCAN", "program": "The DFT code and BoltzTraP2 26.3.1", "known_error": "In our tests on 28 metals, its plasma frequencies missed the measured ones by 13% in the median and were mostly too high, most of all in the magnets Fe and FeSn, at 1.7 and 2.6 times the measured."}, "notes": ["BoltzTraP2 interpolated the bands from 95 irreducible k-points. The sums over the Fermi surface are at 300 K, without spin–orbit coupling. The plasma frequency is Drude's, unscreened. All electrons are taken to have one mean free path λ, which isn't calculated. Correlations that make electrons heavier are left out.", "These are the figures of the magnetic order that is given, and can change much with that order.", "The remaining notes are on the crystal's structure and ground state.", "r²SCAN can give a metal moments that are too large, or that the real one lacks, and can choose the wrong order."], "caution": "The crystal's structure or ground state is in some doubt; see the notes after the results.", "structure": {"cell": {"a": 5.422, "c": 4.088}, "sites": [["Ba", "1a", 0, 0, 0], ["Rh", "3g", 0.5, 0, 0.5], ["Cu", "2c", "1/3", "2/3", 0]], "relaxed_in": "r²SCAN", "starting_structure": "a calculated one from the Alexandria database"}, "values": {"plasma_frequency_eV": 3.4, "rms_fermi_velocity_1e5_m_per_s": 3.62, "resistivity_times_mean_free_path_1e-16_ohm_m2": 16.5, "lowest_plasma_frequency_eV": 2.74, "highest_plasma_frequency_eV": 3.69, "resistivity_times_mean_free_path_along_best_axis_1e-16_ohm_m2": 14.5, "resistivity_times_mean_free_path_along_worst_axis_1e-16_ohm_m2": 23.1}, "ground_state": {"method": "r²SCAN", "program": "dft", "energy_above_hull_meV_per_atom": 46, "magnetic_order": "antiferromagnetic"}, "notes_on_the_results": {"notes": ["The plasma frequency is 3.69 eV in the ab plane and 2.74 along c, with a root mean square of 3.40. On their own k-mesh, these sums have 0.59 states per eV and atom at the Fermi level.", "The resistivity times λ is 14.5 × 10⁻¹⁶ Ω m² in the ab plane and 23.1 along c, with a harmonic mean of 16.5.", "The remaining notes are on the crystal's structure and ground state.", "The ground state leaves out spin–orbit coupling, which is strong on Rh, and can change or remove the moments, and with them the order and any gap."]}, "run_times": {"this_property": ["r²SCAN single point with band energies, 3 runs (12 atoms, 486 k-points, spin-polarised): from 16 s (bands at 48 k-points) to 51 s (bands at 320 k-points) on 16 vCPUs (AMD EPYC), summing to 93 s.", "BoltzTraP2, band interpolation and Boltzmann transport, 2 runs (12 atoms, 24 bands): 6 s (48 irreducible k-points) and 6 s (95 irreducible k-points) on 4 vCPUs (Intel Xeon).", "Together these used 26 vCPU-minutes."]}}